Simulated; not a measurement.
{"formula": "Zn(N3)2", "space_group": "P2_1/c", "property": "point defect", "of": {"defect": "S on N's site", "site": ["N", "4e", 0.1604, 0.5378, 0.6741]}, "method": {"name": "r²SCAN+rVV10 supercell at one k-point, searched from several starting structures in PBEsol, corrected for its size, and set against HSE06's band edges", "program": "VASP 6.6.1, with our DFT code for the band edges and the permittivity, and pydefect 0.10.1 for the correction", "known_error": "Twenty donors' levels were 0.15 eV from measured ones on average, but the seven deeper than 0.1 eV were 0.4 off and the worst 1.4; formation energies were 0.5 eV off for Schottky and Frenkel pairs, nearly all in halides, and a like calculation of neutral oxygen vacancies was 0.8 eV off."}, "notes": ["Only the nearest neighbours are listed, so longer bonds may be left out.", "The remaining notes are on the crystal's structure and ground state.", "r²SCAN makes azides too stable beside N₂. So an azide can seem stable though the real one would release energy by giving off N₂.", "The gap in r²SCAN+rVV10 is typically 20 to 30% too narrow, by our tests."], "caution": "Some of these results are doubtful; see the notes after them.", "structure": {"cell": {"a": 3.433, "b": 16.053, "c": 7.275, "beta": 111.31}, "sites": [["Zn", "4e", 0.0558, 0.0847, 0.1026], ["N", "4e", 0.1604, 0.5378, 0.6741], ["N", "4e", 0.1965, 0.74, 0.6392], ["N", "4e", 0.2962, 0.7016, 0.2324], ["N", "4e", 0.3633, 0.0961, 0.5355], ["N", "4e", 0.3938, 0.6386, 0.3318], ["N", "4e", 0.4065, 0.5677, 0.8233]], "relaxed_in": "r²SCAN+rVV10", "starting_structure": "a calculated one from the Materials Project"}, "values": {"stable_charges": null, "transition_levels": null, "formation_energy_with_fermi_level_at_valence_band_top_eV": null, "formation_energy_with_fermi_level_in_mid_gap_eV": null}, "ground_state": {"method": "r²SCAN+rVV10", "program": "our DFT code", "energy_above_hull_meV_per_atom": 405, "magnetic_order": "none"}, "notes_on_the_results": {"notes": ["Charges from +1 to −1 were calculated, in a supercell of 112 atoms whose images lie 9.1 Å apart. There, at one mean-value k-point, away from Γ, VASP relaxed ten defect structures with PBEsol, and then, with r²SCAN+rVV10, the best at each charge that the defect held. A relaxation stops, often at its first step in the second functional, once it is predicted to gain under 4 meV more in the first or 8 meV in the second, and that gain is counted. One that runs out of steps may have up to 50 meV left. The size correction (after Kumagai and Oba) uses a static permittivity of 3.7 to 7.2 by axis. Of three sites it is on the one that is lowest at a charge of +1, by 0.29 and 1.93 eV in PBEsol. Its other charges were started only there, and on another site its levels may differ. Of the six sites that N has, only three were calculated.", "The band edges are HSE06's, by our DFT code, 4.9 eV apart. Aligned by the mean electrostatic potential, HSE06's valence-band top lies 0.51 eV below r²SCAN+rVV10's, and its conduction-band bottom 0.52 eV above r²SCAN+rVV10's, whose gap is 3.88 eV with the supercell's settings. Unless it is said below, a deep level stays put while those edges move, so its depth changes by that edge's shift.", "The defect's levels aren't settled, since at a charge of 0 and −1 a run didn't finish or didn't settle.", "The study goes on without counting those runs of the defect, so none of the numbers below is settled. As the Fermi level rises through the gap, the defect's charge goes from +1 to 0, then −1. (+1/0) lies 1.75 eV above the valence-band top and 3.15 eV below the conduction-band bottom. (0/−1) lies 1.78 eV above the valence-band top and 3.12 eV below the conduction-band bottom. A missing state could only deepen the donor level.", "At a charge of +1, it has 1 N at 1.57 Å, where N had 1 N at 1.21 Å, and lies 0.3 Å off the site, and 2 Zn atoms have moved 0.8 to 0.9 Å away from the defect's site. At a charge of 0, with one unpaired electron and 73% of the atoms' spin on one S, it has 2 Zn at 2.28 Å and 1 N at 2.48 Å, where N had 1 N at 1.21 Å and 2 Zn at 2.03 Å, and lies 0.7 Å off the site, and one N atom has moved 1.0 Å away from the defect's site. At a charge of −1, it has 3 Zn at 2.25 to 2.41 Å, where N had 1 N at 1.21 Å and 2 Zn at 2.03 Å (of which 1 N is now 2.84 Å away), and lies 1.1 Å off the site, and one N atom has moved 1.0 Å away from the defect's site.", "Formation energy, not settled: 1.36 eV with the Fermi level in mid-gap (0.28 eV at the valence-band top and −1.09 eV at the conduction-band bottom), with chemical potentials, counted from the elements at 0 K, of −1.83 eV for S and 0.00 eV for N, in equilibrium with solid Zn₃N₂ from the Materials Project and solid ZnS from the Materials Project. By these energies the crystal can't form from N₂ at 1000 K and 1 bar (−1.03 eV for N), so, of the growths that its competing phases allow, the one that needs the least of that gas is taken, whether or not it is the best. Where the energy is below zero, the defect would form until it had moved the Fermi level. These energies put the crystal 370 meV per atom above its competing phases of other formulas, so it is taken as level with them, which narrows the chemical potentials' range or fixes them.", "At a charge of 0 the defect can capture an electron from the conduction-band bottom, which frees 3.12 eV. Its luminescence isn't settled, since its levels aren't, so these numbers are only for information. The atoms then move, by 9.9 amu^½ Å in mass-weighted distance, and give 1.14 eV to phonons, so the emission peaks at 1.98 eV. Of that relaxation, 0.27 eV is the correction for the cell's size, mostly for the ions' polarisation beyond it. The motion and its forces are only those within the cell. By the forces that set off that motion, the phonons' mean energy is 52 meV, and so the Huang–Rhys factor is 22. That makes the band 0.58 eV wide at half its height in the cold, and 0.66 eV at 300 K. The two states' parabolas cross 0.86 eV up, which is the classical barrier to capture without light. Any error in HSE06's gap passes into these energies.", "At a charge of 0 and −1 at least one starting structure didn't settle, or rearranged the whole cell, and is left out."]}, "run_times": {"this_property": ["Our DFT code, r²SCAN single point, 2 runs (28 atoms): 15 s (28 k-points) and 26 s (120 k-points) on 4 vCPUs (Intel Xeon).", "Our DFT code, r²SCAN single point with band energies, 2 runs (28 atoms): 10 s (48 k-points, bands at 4 k-points) and 17 s (28 k-points, bands at 75 k-points) on 16 vCPUs.", "Our DFT code, r²SCAN single point with band energies, 2 runs (28 atoms, 28 k-points): 17 s (bands at 36 k-points) and 17 s (bands at 10 k-points) on 4 vCPUs (Intel Xeon 6975P-C).", "Our DFT code, HSE06 single point with band energies (28 atoms, 18 k-points, bands at 5 k-points): 2.5 min on 16 vCPUs (AMD EPYC).", "Our DFT code, r²SCAN DFPT Γ-point phonons, permittivity and Born charges with their ground state (28 atoms, 28 k-points, further k-points of its own for the field's response): 2.4 min on 4 vCPUs (AMD EPYC 9R45).", "pydefect, finite-size charge corrections, 10 runs: 2 to 3 s each on 4 vCPUs, summing to 24 s.", "Its runs, timed or not, include those on the perfect crystal, and any on an element, but not those behind its hull of competing phases."]}}